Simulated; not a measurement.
{"formula": "Ba3CaPa2O9", "space_group": "P-3m1", "property": "effective masses", "method": {"name": "r²SCAN without spin–orbit coupling or phonons, as the bare bands' conductivity masses, averaged over each edge's carriers at 300 K", "program": "The DFT code and BoltzTraP2 26.3.1"}, "notes": ["A carrier's mass is the harmonic mean over directions.", "The distance to the next band is the least at one k-point, among the states within 0.1 eV of the edge.", "In reality an actinide's 5f bands are much changed by spin–orbit coupling and by correlation, which are left out, so the figures for any edge that is made of them are only a rough guide.", "The remaining notes are on the crystal's structure and ground state.", "Few compounds of Pa have been made, so a missing competing phase is likelier than usual.", "Where empty 5f levels set the gap, that in r²SCAN can be far narrower than a hybrid functional's, and we haven't tested it against measurement.", "With spin–orbit coupling a gap in r²SCAN is usually too narrow, so it needn't be nearer the real one than the gap without."], "caution": "Some of these results are doubtful; see the notes after them.", "structure": {"cell": {"a": 6.235, "c": 7.674}, "sites": [["Ba", "1a", 0, 0, 0], ["Ba", "2d", "1/3", "2/3", 0.3551], ["Ca", "1b", 0, 0, 0.5], ["Pa", "2d", "1/3", "2/3", 0.8304], ["O", "3e", 0.5, 0, 0], ["O", "6i", 0.1732, 0.8268, 0.6722]], "relaxed_in": "r²SCAN", "starting_structure": "a calculated one from the Alexandria database"}, "values": {"electron_mass_mₑ": 13, "electron_masses_by_direction_mₑ": {"in the ab plane": 17, "along c": 8.3}, "electron_density_of_states_mass_mₑ": 17, "effective_density_of_conduction_states_at_300_K_per_cm3": 1.7e+21, "conduction_bottom_at": "L", "distance_to_the_next_conduction_band_eV": 0.0, "hole_mass_mₑ": 1.8, "hole_masses_by_direction_mₑ": {"in the ab plane": 2.2, "along c": 1.3}, "hole_density_of_states_mass_mₑ": 3.8, "effective_density_of_valence_states_at_300_K_per_cm3": 1.9e+20, "valence_top_at": "K", "distance_to_the_next_valence_band_eV": 0.09}, "ground_state": {"method": "r²SCAN", "program": "dft", "energy_above_hull_meV_per_atom": 3, "magnetic_order": "none"}, "notes_on_the_results": {"notes": ["With spin–orbit coupling the conduction bottom is at A, so the electrons' masses may differ from these."], "on_the_method": {"known_error": "We have no test on bands as narrow as its electrons', whose masses depend strongly on the functional, and whose real carriers often hop as small polarons."}}, "run_times": {"this_property": ["r²SCAN single point with band energies (15 atoms, 36 k-points, bands at 38 k-points): 21 s on 4 vCPUs (Intel Xeon).", "r²SCAN single point with band energies, 4 runs (15 atoms, 36 k-points): from 16 s to 38 s (both of those: bands at 320 k-points) on 16 vCPUs, summing to 93 s.", "BoltzTraP2, band interpolation and Boltzmann transport (15 atoms, 7 bands, 488 irreducible k-points): 5 s on 4 vCPUs (AMD EPYC).", "Together these used 27 vCPU-minutes."]}}